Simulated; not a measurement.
{"formula": "LiNd2OsO6", "space_group": "P2_1/c", "property": "lattice thermal conductivity", "of": {"temperature_K": 300}, "method": {"name": "the phonons' Boltzmann equation with three-phonon, four-phonon and isotope scattering but none by spins, and wave-like tunnelling between branches, on forces from r²SCAN", "program": "Our DFT code, phono3py 4.13 and FourPhonon 1.3, with our own scripts for the force constants", "known_error": "In our test of r²SCAN near 300 K on 44 crystals that are bonded in three dimensions, it lay typically 13% above single crystals' measured values and 50% above polycrystals', and one in ten was off by a factor of 2. None of those was a metal or a magnet, or held hydrogen."}, "notes": ["The crystal is taken as perfectly ordered, and any mixing of its elements on one kind of site, as in a solid solution, would usually lower the conductivity, and greatly if their masses differ widely.", "The conductivity is a mean over directions, for the perfect lattice as it is at 0 K, whether or not that survives to this temperature.", "The force constants were fitted to the forces in 36 randomly displaced supercells, with Born charges found by perturbation theory in our DFT code with PBEsol+U, on the crystal as relaxed in that, with a U of 2.5 eV on Os.", "The strongest bonds set the cubic forces' share, which says little of a loosely held atom.", "The carriers' medians are weighted by the heat that each mode carries, and that of the free path needn't be the product of the other two. These medians follow whichever modes still carry the heat, so more scattering can raise them.", "Branches are counted from the lowest at each wavevector.", "The phonons' mesh has 315 wavevectors, and a listed mode's share of the heat is that of all its equivalent wavevectors together. The modes nearest Γ also stand for the longer waves that the mesh misses, so their shares, and those of the lowest frequencies, depend on the mesh.", "Tunnelling between branches is in the conductivity, and is left out of the shares of the heat and of the medians.", "The 4f levels of Nd, which scatter phonons and hold heat in a real crystal, are left out.", "The heat capacity and the diffusivity too are the vibrations' alone.", "Wavevectors q are in the reciprocal axes of the conventional cell.", "Our tests of these vibrations against measurement had no crystal with a partly filled 4f shell in the core.", "The values leave out spin–orbit coupling.", "The remaining notes are on the crystal's structure and ground state.", "Nd is calculated as trivalent, with its 4f electrons held in the core, so their moment and levels are left out. Its PAW file is pslibrary's, regenerated with an added f projector that was set by agreement with VASP.", "With spin–orbit coupling a gap in r²SCAN is usually too narrow, so it needn't be nearer the real one than the gap without.", "The ground state's values with spin–orbit coupling are our DFT code's without it, plus the changes that VASP finds in r²SCAN, since our DFT code can't add it with our PAW files that hold 4f electrons in the core.", "The magnetic orders were compared without spin–orbit coupling, which is strong on Os, and can change which is lowest.", "r²SCAN can choose the wrong magnetic order, or give one to a crystal that really has none."], "caution": "The crystal's structure or ground state is in some doubt; see the notes after the results.", "structure": {"cell": {"a": 5.438, "b": 5.763, "c": 9.421, "beta": 124.72}, "sites": [["Li", "2a", 0, 0, 0], ["Nd", "4e", 0.2328, 0.0677, 0.7489], ["Os", "2d", 0.5, 0, 0.5], ["O", "4e", 0.1597, 0.1878, 0.4535], ["O", "4e", 0.2656, 0.7131, 0.4488], ["O", "4e", 0.3502, 0.0285, 0.2559]], "relaxed_in": "r²SCAN", "starting_structure": "a calculated one from the Materials Project"}, "values": {"conductivity_W_per_m_K": 3.7, "conductivity_by_axis_W_per_m_K": {"a": 3.7, "b": 3.0, "c": 4.0}, "principal_conductivities_W_per_m_K": [3.0, 3.7, 4.5], "isotopically_pure_conductivity_W_per_m_K": 3.7, "conductivity_in_100_nm_grains_W_per_m_K": 2.6, "conductivity_by_axis_within_one_100_nm_grain_W_per_m_K": {"a": 2.6, "b": 2.2, "c": 2.8}, "frequency_below_which_heat_is_carried_in_100_nm_grains_cm-1": {"50%": 61, "90%": 149}, "percent_of_heat_by_the_lowest_three_branches_in_100_nm_grains": 67, "lattice_thermal_diffusivity_mm2_per_s": 1.4, "isochoric_heat_capacity_MJ_per_m3_K": 2.7, "heat_carriers": {"median_free_path_nm": 35, "median_speed_km_per_s": 2.6, "median_lifetime_ps": 11, "percent_of_heat_capacity_that_carries_half_the_heat": 0.59}, "frequency_below_which_heat_is_carried_cm-1": {"50%": 52, "90%": 125}, "percent_of_heat_by_frequency_cm-1": {"0 to 50": 49, "50 to 75": 25, "75 to 100": 12, "100 to 125": 4, "125 to 150": 3, "150 to 175": 1, "175 to 200": 0, "200 to 225": 0, "225 to 250": 0, "over 250": 5}, "percent_of_heat_by_branch": {"1": 22, "2": 29, "3": 25, "4": 5, "5": 2, "6": 2, "7 to 60": 14}, "modes_that_carry_the_most_heat": [{"branch": 3, "at": "q = (1/9, 0, −1/5)", "equivalent_wavevectors": 2, "frequency_cm-1": 40, "speed_km_per_s": 4.9, "lifetime_ps": 30, "percent_of_heat": 3.8}, {"branch": 2, "at": "q = (0, 1/7, 0)", "equivalent_wavevectors": 2, "frequency_cm-1": 27, "speed_km_per_s": 3.2, "lifetime_ps": 57, "percent_of_heat": 3.8}, {"branch": 3, "at": "q = (1/9, 0, 0)", "equivalent_wavevectors": 2, "frequency_cm-1": 42, "speed_km_per_s": 4.9, "lifetime_ps": 25, "percent_of_heat": 3.3}, {"branch": 2, "at": "q = (0, 0, 1/5)", "equivalent_wavevectors": 2, "frequency_cm-1": 29, "speed_km_per_s": 3.2, "lifetime_ps": 53, "percent_of_heat": 3.2}, {"branch": 3, "at": "q = (0, 0, 1/5)", "equivalent_wavevectors": 2, "frequency_cm-1": 44, "speed_km_per_s": 4.9, "lifetime_ps": 20, "percent_of_heat": 2.7}, {"branch": 1, "at": "q = (0, 0, 1/5)", "equivalent_wavevectors": 2, "frequency_cm-1": 25, "speed_km_per_s": 2.9, "lifetime_ps": 48, "percent_of_heat": 2.3}, {"branch": 3, "at": "q = (0, 1/7, 1/5)", "equivalent_wavevectors": 4, "frequency_cm-1": 61, "speed_km_per_s": 4.6, "lifetime_ps": 11, "percent_of_heat": 2.2}, {"branch": 3, "at": "q = (1/9, 1/7, −1/5)", "equivalent_wavevectors": 4, "frequency_cm-1": 56, "speed_km_per_s": 4.6, "lifetime_ps": 10, "percent_of_heat": 2.2}], "heat_capacity_weighted_anharmonic_linewidth_percent_of_frequency": 3.1, "cubic_forces_at_classical_thermal_displacements_percent_of_harmonic": 16, "four_phonon_percent_of_heat_carrying_phonons_scattering": 7, "tunnelling_percent_of_conductivity": 9}, "ground_state": {"method": "r²SCAN", "program": "our DFT code", "energy_above_hull_meV_per_atom": 0, "magnetic_order_without_4f_moments": "antiferromagnetic"}, "notes_on_the_results": {"notes": ["The direction of the lowest principal value lies along b.", "The forces are those of the antiferromagnetic state that was calculated, at 0 K. Its spins then have less symmetry than the crystal, so the fit averages the force constants over their domains, and misses the harmonic forces by 0.3%. Heat that the spins carry is left out, and so is their scattering of phonons. That scattering would lower the lattice's part, above all where the spins are disordered. In our test at 300 K, MnF₂, MnO and MnTe, and NiO and Fe₂O₃ with a U, came out at 0.7 to 1.4 times their measured conductivities, but Cr₂O₃ at 3.4 times.", "The conductivity would be 8% higher without four-phonon scattering, and unchanged in the relaxation-time approximation.", "Our own correction for the longest sound waves, which phono3py's mesh samples poorly, gives 17% of the conductivity.", "The grains' walls are taken to scatter every phonon. The conductivity in grains includes 0.34 W/(m K) of tunnelling, which was calculated again with the walls' scattering added to the modes' widths. The values by axis within one grain include tunnelling.", "Tunnelling isn't calculated again for the mean values without four-phonon scattering and with one isotope of each element, but is held at 0.34 W/(m K).", "By the fitted force constants, the lowest optical mode at Γ is 76 cm⁻¹, with 56% of its kinetic energy on Nd, 33% on Os and 10% on O; and the lowest mode of the waves that double the cell, at q = (0, 0, 1/2), is 59 cm⁻¹, moving the atoms mostly along a, with 51% of its kinetic energy on Nd, 34% on Os and 14% on O. A mode can be low because its atoms are heavy, so these shares needn't show which atom is held most loosely.", "A separate calculation of its harmonic spectrum, by frozen waves, found no imaginary mode at its own wavevectors.", "The remaining notes are on the crystal's structure and ground state.", "The ground state's band edges weren't searched for again with spin–orbit coupling, so its gap with that may be too wide.", "Without a U, the gap in r²SCAN of a compound with moments on an open d shell can be several times too narrow."]}, "run_times": {"this_property": ["Drawing of randomly displaced supercells: 3 s on 4 vCPUs (Intel Xeon).", "Our DFT code, r²SCAN single point, 40 runs (spin-polarised): from 32 s (120 atoms, 4 k-points) to 5.4 min (200 atoms, 12 k-points) on 16 vCPUs (AMD EPYC), summing to 55 min.", "Our DFT code, PBEsol+U single point, 2 runs (40 atoms, spin-polarised): 20 s (3×3×3 k-mesh) and 40 s (90 k-points) on 16 vCPUs (AMD EPYC).", "Our DFT code, PBEsol+U relaxation (40 atoms, 3×3×3 k-mesh, spin-polarised, 6 steps): 73 s on 16 vCPUs (AMD EPYC).", "Our DFT code, PBEsol+U single point with band energies, 2 runs (40 atoms, 90 k-points, spin-polarised): 48 s (bands at 24 k-points) and 71 s (bands at 93 k-points) on 16 vCPUs (AMD EPYC).", "Our DFT code, PBEsol+U DFPT permittivity and Born charges with their ground state (40 atoms, 48 k-points, 4×4×4 k-mesh for the field's response in a reduced basis, spin-polarised): 11 min on 32 vCPUs (AMD EPYC).", "phono3py and FourPhonon, phonon Boltzmann transport with three-phonon scattering and randomly sampled four-phonon processes, after a fit of force constants to given forces (20 atoms, 315 three-phonon q-points): 5.4 min on 16 vCPUs (AMD EPYC).", "Together these used 23 vCPU-hours."]}}